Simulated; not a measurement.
{"formula": "ZnO", "space_group": "Fm-3m", "property": "phonon spectrum", "method": {"name": "harmonic phonons by finite displacements in r²SCAN", "program": "The DFT code for the forces and phonopy 4.13 for the interpolation, with our own scripts for the force constants and sums", "known_error": "In our tests of r²SCAN on insulators without moments, the highest optical frequency at Γ, without any longitudinal shift, was typically 1.3% from the measured one (91 crystals) and the entropy at 298 K 1.2% (62), with nine in ten within about 6 and 4%, but one soft polar mode was 30% too low."}, "notes": ["The force constants are from frozen waves at 16 distinct wavevectors, on a superlattice that is at least 18 Å across.", "The LO–TO splitting is from Born charges and ε∞ found by perturbation theory with r²SCAN.", "The optical frequencies at Γ are without the shift of the longitudinal modes.", "The sums over the modes are given whether or not the crystal survives to each temperature, and leave out anharmonicity and thermal expansion.", "An instability between the calculated wavevectors could be missed, as could a weak one to a uniform strain.", "The Debye temperature is that of a Debye spectrum with the same mean frequency, and can lie far from the usual one, which rests on the sound waves.", "The dispersion's lines are in the reciprocal axes of the conventional cell, and run from Γ up to the wave that doubles the primitive cell. A point with * is interpolated, which is least sure for the lowest branches, and can make a real mode imaginary. At ζ = 0 the longitudinal modes have their shift for that direction.", "The remaining notes are on the crystal's structure and ground state.", "A real form can lie above another if it is made at high pressure or temperature. DFT can also misrank two forms, as r²SCAN puts rutile above anatase, and hcp Co above bcc.", "The gap of an oxide of Zn, Cd, In or tetravalent Sn in r²SCAN is often half the real one."], "caution": "The crystal's structure or ground state is in some doubt; see the notes after the results.", "structure": {"cell": {"a": 4.267}, "sites": [["Zn", "4a", 0, 0, 0], ["O", "4b", 0.5, 0.5, 0.5]], "relaxed_in": "r²SCAN", "starting_structure": "a calculated one from the Materials Project"}, "values": {"has_imaginary_modes": false, "highest_frequency_cm-1": 544, "optical_frequencies_at_gamma_cm-1": [240, 240, 240], "highest_longitudinal_frequency_at_gamma_cm-1": 544, "frequencies_at_zone_boundary_cm-1": {"L": [134, 134, 214, 214, 300, 528], "X": [139, 139, 212, 359, 359, 472]}, "dispersion_cm-1": {"(ζ, 0, 0)": {"ζ = 0": [0, 0, 0, 240, 240, 544], "ζ = 1/4*": [67, 67, 115, 261, 261, 529], "ζ = 1/2*": [108, 108, 197, 309, 309, 498], "ζ = 3/4*": [132, 132, 221, 346, 346, 473], "ζ = 1": [139, 139, 212, 359, 359, 472]}, "(ζ, ζ, 0)": {"ζ = 0": [0, 0, 0, 240, 240, 544], "ζ = 1/4*": [74, 94, 166, 219, 283, 535], "ζ = 1/2*": [133, 155, 220, 243, 377, 500], "ζ = 3/4*": [140, 197, 202, 315, 433, 447], "ζ = 1": [139, 139, 212, 359, 359, 472]}, "(ζ, ζ, ζ)": {"ζ = 0": [0, 0, 0, 240, 240, 544], "ζ = 1/8*": [50, 50, 112, 239, 239, 544], "ζ = 1/4*": [93, 93, 208, 233, 233, 541], "ζ = 3/8*": [122, 122, 221, 221, 275, 533], "ζ = 1/2": [134, 134, 214, 214, 300, 528]}}, "density_of_states": {"bin_width_cm-1": 40, "percent_of_modes": [0, 1, 5, 21, 7, 14, 11, 8, 8, 5, 2, 5, 8, 4]}, "mean_frequency_cm-1": 269, "mean_frequency_by_element_cm-1": {"Zn": 175, "O": 364}, "debye_temperature_of_the_mean_frequency_K": 517, "widest_gap_cm-1": 0, "zero_point_energy_meV_per_atom": 50.1, "vibrational_free_energy_meV_per_atom": {"50 K": 50, "100 K": 48, "200 K": 37, "298 K": 17, "600 K": -83, "1000 K": -275}, "vibrational_entropy_J_per_K_mol_atoms": {"50 K": 1.1, "100 K": 5.6, "200 K": 15.5, "298 K": 23.4, "600 K": 39.4, "1000 K": 51.8}, "isochoric_heat_capacity_J_per_K_mol_atoms": {"50 K": 3.2, "100 K": 10.2, "200 K": 18.1, "298 K": 21.3, "600 K": 23.9, "1000 K": 24.6}, "isochoric_specific_heat_at_298_K_J_per_g_K": 0.523, "mean_on_site_force_constant_N_per_m": {"Zn": 135, "O": 136}, "rms_displacement_along_one_axis_at_298_K_Å": {"Zn": 0.075, "O": 0.08}, "rms_displacement_along_one_axis_at_0_K_Å": {"Zn": 0.041, "O": 0.057}}, "measured": ["Measured on ZnO (wurtzite, P63mc): Debye temperature 416 K (calorimetric, low-temperature limit).", "Measured on ZnO (P63mc): Debye temperature 416 K.", "Measured on ZnO (P63mc): Debye temperature 419 K (298 K, from elastic constants, sound velocities).", "Measured on ZnO (zincite, P63mc): heat capacity 40.25 J/(mol K) (298 K).", "Measured on ZnO (P63mc): heat capacity 41.09 J/(mol K) (298.15 K).", "Measured on ZnO (P63mc): heat capacity 40.28 J/(mol K) (298 K).", "Measured on ZnO (P63mc): highest zone-centre phonon 551.7 cm⁻¹ (single crystal, 10 K, inelastic neutron scattering).", "Measured on ZnO (zincite, P63mc): standard entropy 43.9 J/(mol K) (298 K).", "Measured on ZnO (P63mc): standard entropy 44 J/(mol K) (298 K).", "Measured on ZnO (P63mc): standard entropy 10.4 cal/(mol K) (298 K, heat capacity integration).", "Measured on ZnO (wurtzite, P63mc): zone-centre LO phonon 574 cm⁻¹ (A1, bulk, Raman).", "Measured on ZnO (wurtzite, P63mc): zone-centre LO phonon 583 cm⁻¹ (E1 (E perpendicular to c)).", "Measured on ZnO (wurtzite, P63mc): zone-centre LO phonon 580 cm⁻¹ (single crystal, E1, Raman)."], "ground_state": {"method": "r²SCAN", "program": "dft", "energy_above_hull_meV_per_atom": 103, "magnetic_order": "none"}, "notes_on_the_results": {"notes": ["The zone's boundary is listed only where a wave doubles the cell. The softest mode there has 100% of its kinetic energy on Zn, and moves the atoms mostly across the wavevector. Zn moves furthest.", "The spectrum has no gap wider than 6 cm⁻¹.", "The remaining notes are on the crystal's structure and ground state.", "The crystal lies 103 meV per atom above another structure of this formula, a measured one (COD 2300450) in space group P6_3mc."]}, "run_times": {"this_property": ["r²SCAN single point, 12 runs: from 5 s (2 atoms, 12×12×12 k-mesh) to 17 s (6 atoms, 576 k-points) on 4 vCPUs (AMD EPYC), summing to 2.5 min.", "r²SCAN single point, 16 runs (12 atoms, 288 k-points): 7 to 26 s each on 16 vCPUs (AMD EPYC), summing to 3.4 min.", "r²SCAN DFPT permittivity and Born charges with their ground state (2 atoms, 432 k-points, further k-points of its own for the field's response): 5 s on 4 vCPUs (AMD EPYC).", "phonopy, phonon spectrum and thermal properties from given force constants (2 atoms): 2 s on 4 vCPUs (AMD EPYC).", "phonopy, phonon density of states from given force constants (2 atoms): 6 s on 4 vCPUs (AMD EPYC).", "phonopy, phonon dispersion from given force constants (2 atoms): 2 s on 4 vCPUs (AMD EPYC).", "Together these used 65 vCPU-minutes."]}}